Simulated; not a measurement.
{"formula": "La2Al2Ge", "space_group": "Cmcm", "property": "Bader charges", "method": {"name": "r²SCAN, with Bader's analysis of the density", "program": "our DFT code", "known_error": "In our tests on over 100 crystals, our DFT code's and VASP's mean charges of an element differed by 0.01 e in the median, and by about 0.3 e at most, in perchlorates, where our DFT code's match a calculation with all the electrons."}, "notes": ["Sites are numbered by element in the order of the structure's list, and are given only where an element's atoms differ by 0.05 e or more.", "A Bader charge is not an oxidation state: in a salt it's usually smaller, and in an alloy it also counts how the atoms share the space.", "Our own script averages the atoms' charges, and gives any maximum of the density on a bond between two like atoms of a non-metal or metalloid to those atoms.", "Electrons between the atoms, as in an electride, count as an atom's unless the density has a maximum there.", "The remaining notes are on the crystal's structure and ground state.", "r²SCAN can give a metal moments that are too large, or that the real one lacks, and can choose the wrong order."], "caution": "The crystal's structure or ground state is in some doubt; see the notes after the results.", "values": {"mean_charges_e": {"La": 1.28, "Al": -0.23, "Ge": -2.1}, "charges_of_unlike_sites_e": {"La1": 1.33, "La2": 1.24, "Al1": -0.06, "Al2": -0.41}, "mean_basin_volumes_Å3": {"La": 25.6, "Al": 22.2, "Ge": 33.9}}, "structure": {"cell": {"a": 4.17, "b": 27.111, "c": 4.58}, "sites": [["La", "4c", 0, 0.0744, 0.25], ["La", "4c", 0, 0.705, 0.25], ["Al", "4c", 0, 0.3814, 0.25], ["Al", "4c", 0, 0.4766, 0.25], ["Ge", "4c", 0, 0.8268, 0.25]], "relaxed_in": "r²SCAN", "starting_structure": "a calculated one from the Materials Project"}, "ground_state": {"method": "r²SCAN", "program": "our DFT code", "energy_above_hull_meV_per_atom": 2, "magnetic_order": "ferromagnetic", "kind_of_order_is_decided_in_this_method": false}, "notes_on_the_results": {"notes": ["The remaining notes are on the crystal's structure and ground state.", "The magnetic order is undecided, since the lowest states are too close to rank with confidence."]}, "run_times": {"this_property": ["Our DFT code, r²SCAN single point with Bader charges (10 atoms, 432 k-points, spin-polarised): 33 s on 16 vCPUs (AMD EPYC)."]}}